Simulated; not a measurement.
{"formula": "K2MoO2(PO4)", "space_group": "Fmm2", "property": "band gap", "method": {"name": "HSE06, without phonons or spin–orbit coupling", "program": "dft", "known_error": "In our one test on a magnet of a 4d or 5d metal HSE06's gap was about 2 eV wider than the measured one, and in 44 magnetic insulators of 3d metals it missed by 0.7 eV on average."}, "notes": ["Whether the gap is direct is judged in the zone of the magnetic cell, which is twice as large as the crystal's primitive cell and folds its bands.", "Excitations within a partly filled d shell can absorb light far below this gap.", "An atomic sphere holds only a third to three quarters of a 4d or 5d ion's spin.", "The remaining notes are on the crystal's structure and ground state.", "The gap in r²SCAN+U may be too narrow, but a U on Mo or W can also open a gap in a crystal that is really a metal.", "r²SCAN+U can choose the wrong magnetic order, or give one to a crystal that really has none.", "A U can give moments to a compound with one d electron that really has none, as it does the metal SrVO₃, and VO₂, whose ions really pair."], "caution": "Some of these results are doubtful; see the notes after them.", "structure": {"cell": {"a": 6.663, "b": 11.862, "c": 7.2}, "sites": [["K", "8b", 0.25, 0.25, 0], ["Mo", "4a", 0, 0, 0.1294], ["P", "4a", 0, 0, 0.7286], ["O", "8c", 0, 0.1016, 0.8627], ["O", "8c", 0, 0.1307, 0.2457], ["O", "8d", 0.186, 0, 0.6021]], "relaxed_in": "r²SCAN+U (U = 2.7 eV on Mo)", "starting_structure": "a calculated one from the Alexandria database"}, "values": {"band_gap_eV": 3.0, "gap_type": "indirect", "least_direct_gap_eV": 3.08, "sizes_of_the_largest_moments_within_atomic_spheres_μB": {"Mo": 0.44}}, "ground_state": {"method": "r²SCAN+U", "program": "dft", "energy_above_hull_meV_per_atom": 39, "band_gap_eV": 2.56, "magnetic_order": "antiferromagnetic"}, "notes_on_the_results": {"notes": ["HSE06 can hold up moments and open a false gap in a compound of a 4d or 5d metal that is really a metal, as many ruthenates and molybdates are."]}, "run_times": {"this_property": ["HSE06 single point with band energies, 2 runs (20 atoms, 36 k-points, bands at 4 k-points, spin-polarised): 25 to 38 s each on 16 vCPUs (AMD EPYC).", "PBEsol+U single point, 2 runs (20 atoms, 3×3×3 k-mesh, spin-polarised): 6 to 8 s each on 4 vCPUs (AMD EPYC).", "PBEsol+U search for the lowest filling of the orbitals (20 atoms, 3×3×3 k-mesh, spin-polarised, light settings): 46 s on 4 vCPUs (AMD EPYC).", "Together these used 21 vCPU-minutes."]}}